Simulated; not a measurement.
{"formula": "Mg2TiO4", "space_group": "Fd-3m", "property": "Bader charges", "method": {"name": "r²SCAN, with Bader's analysis of the density", "program": "our DFT code", "known_error": "In our tests on over 100 crystals, our DFT code's and VASP's mean charges of an element differed by 0.01 e in the median, and by about 0.3 e at most, in perchlorates, where our DFT code's match a calculation with all the electrons."}, "notes": ["A Bader charge is not an oxidation state: in a salt it's usually smaller, and in an alloy it also counts how the atoms share the space.", "Our own script averages the atoms' charges, and gives any maximum of the density on a bond between two like atoms of a non-metal or metalloid to those atoms.", "The remaining notes are on the crystal's structure and ground state.", "In a wide-gap oxide of Ti, V, Nb, Ta, Mo or W, the gap in r²SCAN is typically 0 to 15% below the measured edge of absorption, by our tests."], "values": {"mean_charges_e": {"Mg": 1.75, "Ti": 2.26, "O": -1.44}, "mean_basin_volumes_Å3": {"Mg": 4.5, "Ti": 8.2, "O": 14.1}}, "structure": {"origin_choice": 2, "cell": {"a": 8.378}, "sites": [["Mg", "16c", 0, 0, 0], ["Ti", "8b", 0.375, 0.375, 0.375], ["O", "32e", 0.2482, 0.2482, 0.2482]], "relaxed_in": "r²SCAN", "starting_structure": "a calculated one from the Open Quantum Materials Database"}, "ground_state": {"method": "r²SCAN", "program": "our DFT code", "energy_above_hull_meV_per_atom": 0, "magnetic_order": "none"}, "run_times": {"this_property": ["Our DFT code, r²SCAN single point with Bader charges (14 atoms, 7×7×7 k-mesh): 9 s on 4 vCPUs (Intel Xeon)."]}}